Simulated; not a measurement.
{"formula": "Dy3NSe3", "space_group": "Pnma", "property": "orbital make-up of the electronic states", "method": {"name": "r²SCAN, with Löwdin's projections of the states", "program": "our DFT code", "known_error": "In our tests on 61 crystals, our DFT code and VASP agreed within 0.05 eV on a centre and 1 point on a share nine times in ten, but another choice of orbitals often changes a share by 10 to 60% of itself, and typically moves a centre by 0.1 eV, or by 0.3 for an early metal's d and 0.7 for a metal's p."}, "notes": ["Our DFT code projects the states on free atoms' orbitals, made orthogonal by Löwdin's method, and our own script averages over energy, so counts and shares are approximate.", "A shell's centre is the mean energy of the middle 80% of its filled states, over all its element's atoms, and its marks are the means around their 10% and 90% points. Its count includes its share of the bonds, so a formally empty shell has one too.", "What a shell has below the lowest energy that is counted, as in the 2s bands of N, O and F, is left out, so its count can be short.", "Energies are from the valence-band top, and states are counted down to −12 eV. A shell may have gaps between its marks, so its centre is a mean and needn't be a level. Weight in a distant band can pull a mark far out, and the centre too.", "The shares of the highest filled and the lowest empty state are means over any states that are degenerate with them. Those within 0.3 eV can differ, since a flatter band nearby can outweigh that state.", "The rest of the states lies in shells that aren't named, such as most elements' outer s, or in no orbital, as between the atoms. Most metals' empty p shells aren't projected on, so their neighbours' counts and shares take in part of that weight.", "The d shell of Dy is wide enough to take in part of the neighbours' states, so its weight in the filled states can be too high.", "These states are calculated without spin–orbit coupling, which would split Se 4p.", "The remaining notes are on the crystal's structure and ground state.", "A real form can lie above another if it is made at high pressure or temperature. DFT can also misrank two forms, as r²SCAN puts rutile above anatase, and hcp Co above bcc.", "Dy is calculated as trivalent, with its 4f electrons held in the core, so their moment and levels are left out. Its PAW file is pslibrary's, regenerated with an added f projector that was set by agreement with VASP.", "The gap in r²SCAN is typically 20 to 30% too narrow, by our tests."], "caution": "The crystal's structure or ground state is in some doubt; see the notes after the results.", "structure": {"cell": {"a": 12.515, "b": 3.93, "c": 13.151}, "sites": [["Dy", "4c", 0.0449, 0.25, 0.1496], ["Dy", "4c", 0.0602, 0.25, 0.6337], ["Dy", "4c", 0.2008, 0.25, 0.8566], ["N", "4c", 0.0336, 0.25, 0.7967], ["Se", "4c", 0.0981, 0.25, 0.3988], ["Se", "4c", 0.2777, 0.25, 0.1868], ["Se", "4c", 0.3711, 0.25, 0.4927]], "relaxed_in": "r²SCAN", "starting_structure": "a calculated one from the Materials Project"}, "values": {"filled_shells": {"Dy 5d": {"electrons_per_atom": 1.5, "centre_eV": -2.31, "lower_mark_eV": -3.7, "upper_mark_eV": -1.0}, "N 2p": {"electrons_per_atom": 4.1, "centre_eV": -1.67, "lower_mark_eV": -3.1, "upper_mark_eV": -0.6}, "Se 4p": {"electrons_per_atom": 4.7, "centre_eV": -2.19, "lower_mark_eV": -3.6, "upper_mark_eV": -0.7}}, "shares_within_0.3_eV_of_the_valence_band_top_percent": {"Se 4p": 73, "N 2p": 18, "Dy 5d": 7, "the rest": 3}, "shares_within_0.3_eV_of_the_conduction_band_bottom_percent": {"Dy 5d": 82, "Se 4p": 11, "N 2p": 2, "the rest": 6}, "shares_of_the_highest_filled_state_percent": {"Se 4p": 75, "N 2p": 18, "Dy 5d": 5, "the rest": 2}, "shares_of_the_lowest_empty_state_percent": {"Dy 5d": 82, "Se 4p": 9, "N 2p": 1, "the rest": 8}}, "ground_state": {"method": "r²SCAN", "program": "our DFT code", "energy_above_hull_meV_per_atom": 12, "magnetic_order_without_4f_moments": "none"}, "notes_on_the_results": {"notes": ["The remaining notes are on the crystal's structure and ground state.", "The crystal lies 12 meV per atom above another structure of this formula, one built by analogy with a form of Ho₃NSe₃, in space group C2/c."]}, "run_times": {"this_property": ["Our DFT code, r²SCAN single point with density of states (28 atoms, 63 k-points, 350-point k-mesh for the density of states): 1.9 min on 16 vCPUs (AMD EPYC)."]}}